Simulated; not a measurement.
{"series": "Al vacancy at the dislocations of AlN", "what_changes": "the dislocation", "about": "These values are gathered from the members' own records, and the series may have further members that aren't given here. A pair of members is compared in the methods that have both. The methods disagree on it if two put it in opposite orders, each by more than any stated margin, and it's otherwise too close to tell if one is within that margin. Signs are counted likewise. A percentage is null where the mean size is within the margin. Agreement between methods doesn't show that they're right.", "quantities": [{"quantity": "the binding energy at the best place found, with the Fermi level at mid-gap unless a note says otherwise, in eV (positive for attraction)", "methods_and_checks": ["Plane-wave PAW DFT, on periodic arrays of dislocations 1 to 4 nm apart. r²SCAN relaxed the structures, and the other methods are single points. This kind of calculation missed its small check against measurements. In Si, r²SCAN binds neutral O 44% and neutral B 90% more strongly than measured, and neutral Au 53% more weakly, though measurements average over sites. A weaker check of sites, mostly against images of nitride alloys, passed with 9 of 10: in eight cases in GaN, AlN and diamond (four from one experiment) r²SCAN puts the solute on the observed side of the core, as its size alone would, and in GaN it picks the dislocation that gathers more Al, but not the one that gathers more Mg. Binding energies in other hosts, and the charge levels, are unchecked."], "members": [{"member": "perfect basal screw dislocation (shuffle set)", "note": "Its charge is −1 at the core and −3 in the perfect crystal. Its record lists doubts.", "r²SCAN": 2.48, "HSE06": 3.0, "dielectric-dependent r²SCAN hybrid": 3.08}, {"member": "threading edge (a-type) dislocation (4 ring)", "note": "Its charge is −1 at the core and −2 in the perfect crystal. Its record lists doubts.", "r²SCAN": 4.42, "HSE06": 4.89, "dielectric-dependent r²SCAN hybrid": 4.64}, {"member": "threading screw (c-type) dislocation", "note": "Its charge is +1 at the core and −2 in the perfect crystal. Its record lists doubts.", "r²SCAN": 5.78, "HSE06": 6.86, "dielectric-dependent r²SCAN hybrid": 6.19}, {"member": "threading mixed (a+c) dislocation", "note": "Its charge is −1 at the core and −2 in the perfect crystal. Its record lists doubts.", "r²SCAN": 5.62, "HSE06": 6.06, "dielectric-dependent r²SCAN hybrid": 5.85}], "agreement": {"margin": 0.03, "all methods": {"on_each_member's_sign": {"agree": 4, "disagree": 0}, "on_each_pair's_order": {"agree": 6, "disagree": 0}}, "HSE06 against r²SCAN": {"on_each_member's_sign": {"agree": 4, "disagree": 0}, "on_each_pair's_order": {"agree": 6, "disagree": 0}, "mean_difference": 0.627, "mean_absolute_difference_as_percent_of_the_mean_size": 13.7, "mean_absolute_difference_in_changes_between_members_as_percent_of_their_mean_size": 17.7}, "dielectric-dependent r²SCAN hybrid against r²SCAN": {"on_each_member's_sign": {"agree": 4, "disagree": 0}, "on_each_pair's_order": {"agree": 6, "disagree": 0}, "mean_difference": 0.365, "mean_absolute_difference_as_percent_of_the_mean_size": 8.0, "mean_absolute_difference_in_changes_between_members_as_percent_of_their_mean_size": 11.9}}}]}